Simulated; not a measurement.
{"formula": "C22H8F8", "space_group": "P-1", "property": "point defect", "of": {"defect": "H vacancy", "site": ["H", "2i", 0.5201, 0.4409, 0.8586]}, "method": {"name": "r²SCAN+rVV10 supercell at one k-point, searched from several starting structures in PBEsol, corrected for its size, and set against HSE06's band edges", "program": "VASP 6.6.1, with our DFT code for the band edges and the permittivity, and pydefect 0.10.1 for the correction"}, "notes": ["The remaining notes are on the crystal's structure and ground state.", "In a crystal of molecules, the gap in r²SCAN+rVV10 was typically 35 to 45% narrower than by G₀W₀ in our tests."], "caution": "Some of these results are doubtful; see the notes after them.", "values": {"host_band_gap_eV": 3.43, "stable_charges": [0, -1], "transition_levels": [{"charges": "0/-1", "above_valence_band_eV": 2.98, "below_conduction_band_eV": 0.45}], "formation_energy_with_fermi_level_at_valence_band_top_eV": {"+1": 2.54, "0": 1.81, "-1": 4.79}, "formation_energy_with_fermi_level_in_mid_gap_eV": 1.81, "growth_for_these_energies": {"favours_the_defect": "most", "chemical_potentials_from_elements_at_0_K_eV": {"H": -0.81}, "in_equilibrium_with": ["the phases into which the crystal would decompose, in its place", "elemental C", "solid HF from our own calculations", "solid CF₄ from the Materials Project"]}, "opposite_growth": {"chemical_potentials_from_elements_at_0_K_eV": {"H": -0.71}, "in_equilibrium_with": ["the phases into which the crystal would decompose, in its place", "H₂ gas at 1000 K and 1 bar"], "adds_to_formation_energy_eV": 0.1}, "unpaired_electrons": {"0": 1, "-1": 0}, "capture_of_a_carrier": {"charge_before": -1, "captures": "hole", "zero_phonon_line_eV": 2.98, "relaxation_energy_eV": 0.49, "mean_phonon_energy_meV": 110, "huang_rhys_factor": null, "classical_barrier_to_nonradiative_capture_eV": 3.17, "emission_peak_if_radiative_eV": 2.49, "emission_width_at_300_K_eV": 0.55}}, "structure": {"cell": {"a": 6.261, "b": 7.009, "c": 9.538, "alpha": 75.57, "beta": 72.26, "gamma": 86.93}, "sites": [["C", "2i", 0.03, 0.365, 0.2498], ["C", "2i", 0.0318, 0.4403, 0.1023], ["C", "2i", 0.0675, 0.8798, 0.1781], ["C", "2i", 0.0941, 0.9537, 0.022], ["C", "2i", 0.1316, 0.1075, 0.714], ["C", "2i", 0.1643, 0.4886, 0.937], ["C", "2i", 0.1804, 0.6365, 0.6391], ["C", "2i", 0.2952, 0.9411, 0.907], ["C", "2i", 0.3153, 0.0182, 0.7566], ["C", "2i", 0.3719, 0.5681, 0.678], ["C", "2i", 0.3688, 0.4917, 0.8305], ["H", "2i", 0.177, 0.3075, 0.2821], ["H", "2i", 0.1927, 0.695, 0.5204], ["H", "2i", 0.5201, 0.4409, 0.8586], ["H", "2i", 0.5299, 0.5762, 0.5888], ["F", "2i", 0.1514, 0.1753, 0.5672], ["F", "2i", 0.238, 0.7967, 0.226], ["F", "2i", 0.4729, 0.8512, 0.9413], ["F", "2i", 0.4935, 0.9927, 0.3501]], "relaxed_in": "r²SCAN+rVV10", "starting_structure": "a measured one from the Crystallography Open Database"}, "ground_state": {"method": "r²SCAN+rVV10", "program": "our DFT code", "energy_above_hull_meV_per_atom": 388, "magnetic_order": "none"}, "notes_on_the_results": {"notes": ["Charges from +3 to −1 were calculated, in a supercell of 114 atoms whose images lie 9.6 Å apart. There, at one mean-value k-point, away from Γ, VASP relaxed ten defect structures with PBEsol, and then, with r²SCAN+rVV10, the best at each charge that the defect held. A relaxation stops, often at its first step in the second functional, once it is predicted to gain under 4 meV more in the first or 8 meV in the second, and that gain is counted. One that runs out of steps may have up to 50 meV left. The size correction (after Kumagai and Oba) uses a static permittivity of 2.3 to 3.8 by axis. Of three sites it is on the one that is lowest at a charge of +1, by 0.00 and 0.03 eV in PBEsol. Its other charges were started only there, and on another site its levels may differ. Of the four sites that H has, only three were calculated.", "Aligned by the mean electrostatic potential, HSE06's valence-band top lies 0.29 eV below r²SCAN+rVV10's, and its conduction-band bottom 0.41 eV above r²SCAN+rVV10's, whose gap is 2.74 eV with the supercell's settings. Unless it is said below, a deep level stays put while those edges move, so its depth changes by that edge's shift.", "At a charge of 0, with one unpaired electron and 64% of the atoms' spin on one C, its nearest C (at first 1.08 Å away) moves about 0.05 Å outwards. At a charge of −1, its nearest C (at first 1.08 Å away) moves about 0.1 Å inwards.", "These energies put the crystal 388 meV per atom above its competing phases of other formulas, so it is taken as level with them, which narrows the chemical potentials' range or fixes them.", "At a charge of −1 the defect can capture a hole from the valence-band top, which frees 2.98 eV. The atoms then move, by 2.1 amu^½ Å in mass-weighted distance, and give 0.49 eV to phonons, so the emission peaks at 2.49 eV. Of that relaxation, 0.04 eV is the correction for the cell's size, mostly for the ions' polarisation beyond it. The motion and its forces are only those within the cell. By the forces that set off that motion, the phonons' mean energy is 110 meV, and so the Huang–Rhys factor is 4.4. That makes the band 0.55 eV wide at half its height in the cold, and 0.55 eV at 300 K. The two states' parabolas cross 3.2 eV up, which is the classical barrier to capture without light. Any error in HSE06's gap passes into these energies. Stiff modes rule the phonons' mean energy, and far softer ones the atoms' motion, so that Huang–Rhys factor can't be trusted. The hole is taken from its band's edge, though by this method it first traps itself in this crystal, by perhaps 0.18 eV, which would lower the zero-phonon line by as much. In our tests in GaN, this method's emission peaks were 0.15 to 0.9 eV too low.", "F₂ and H₂ are taken as no richer than at 1000 K and 1 bar, and all else is at 0 K. No growth is in equilibrium with so unstable a crystal. Its own atoms' chemical potentials are on average 0.39 eV higher than those that are used, and one element's may be many times that, which would shift the formation energies, but not the levels.", "HSE06 often makes so wide a gap too narrow, by a few tenths of an eV or, in the widest, by over 2 eV, so levels may lie further from one edge or both than is given, and one just inside the true gap may be missed. The edges' error also passes into the formation energies of charged states, and of those with a shallow or localised carrier.", "The remaining notes are on the crystal's structure and ground state.", "Its volume ends 6% smaller than in the measured structure from which it began. The calculation leaves out thermal and zero-point expansion."], "on_the_method": {"known_error": "This sort of defect wasn't checked systematically, but donors' levels deeper than 0.1 eV were 0.4 eV from measured ones on average, and anion vacancies' 0.6 eV; formation energies were 0.5 eV off for Schottky and Frenkel pairs, nearly all in halides, and a like calculation of neutral oxygen vacancies was 0.8 eV off."}}, "run_times": {"this_property": ["Our DFT code, r²SCAN single point, 2 runs (38 atoms): 5 s (30 k-points) and 18 s (120 k-points) on 16 vCPUs (AMD EPYC).", "Our DFT code, r²SCAN single point with band energies, 3 runs (38 atoms): from 11 s (48 k-points, bands at 4 k-points) to 20 s (30 k-points, bands at 106 k-points) on 16 vCPUs, summing to 44 s.", "Our DFT code, HSE06 single point with band energies (38 atoms, 30 k-points, bands at 3 k-points): 4.3 min on 16 vCPUs (Intel Xeon).", "Our DFT code, r²SCAN DFPT Γ-point phonons, permittivity and Born charges with their ground state (38 atoms, 48 k-points, further k-points of its own for the field's response): 2.9 min on 16 vCPUs (Intel Xeon).", "pydefect, finite-size charge corrections, 10 runs: 2 to 4 s each on 4 vCPUs (AMD EPYC), summing to 25 s.", "Its runs, timed or not, include those on the perfect crystal, and any on an element, but not those behind its hull of competing phases."]}}